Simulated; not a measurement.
{"formula": "NaLiB4O7", "space_group": "Fdd2", "property": "electronic permittivity and Born charges", "method": {"name": "HSE06 perturbation theory, with the ions held, on the structure from r²SCAN", "program": "dft", "known_error": "In our tests of HSE06 on 19 crystals without moments, the electronic permittivity was typically 2% from the measured one, and at worst 35% too low."}, "notes": ["The indices and the reflectance, at normal incidence, hold well below the gap and above the vibrations, and the polarisability is by Clausius and Mossotti's relation. A single permittivity is a mean over directions, and the single index and the reflectance follow from the mean electronic permittivity. The principal indices are listed lowest first, and the birefringence is their spread.", "Tensors have x along a and y in the plane of a and b, and a Born tensor is that of the atom at its site's listed position, with a row for each direction of the field. An element's sites are numbered in the structure's order.", "The structure's stability wasn't tested in HSE06.", "The remaining notes are on the crystal's structure and ground state.", "The gap in r²SCAN is typically 20 to 30% too narrow, by our tests."], "structure": {"cell": {"a": 13.223, "b": 14.228, "c": 10.164}, "sites": [["Na", "16b", 0.098, 0.2397, 0], ["Li", "16b", 0.0021, 0.3688, 0.753], ["B", "16b", 0.0349, 0.4235, 0.4691], ["B", "16b", 0.0445, 0.1204, 0.5681], ["B", "16b", 0.0873, 0.4741, 0.9506], ["B", "16b", 0.1226, 0.2939, 0.3366], ["O", "8a", 0, 0, 0.3668], ["O", "8a", 0, 0, 0.8852], ["O", "16b", 0.0394, 0.095, 0.0755], ["O", "16b", 0.0438, 0.3343, 0.3998], ["O", "16b", 0.0553, 0.3941, 0.0369], ["O", "16b", 0.0716, 0.2012, 0.6288], ["O", "16b", 0.1168, 0.0549, 0.5364], ["O", "16b", 0.1179, 0.2046, 0.2847]], "relaxed_in": "r²SCAN", "starting_structure": "a calculated one from the Materials Project"}, "values": {"electronic_permittivity": 2.46, "refractive_index": 1.57, "principal_refractive_indices": [1.529, 1.585, 1.587], "birefringence": 0.058, "reflectance_below_the_gap": 0.049, "electronic_polarisability_Å3_per_formula_unit": 9.32, "electronic_permittivity_tensor": [[2.51, 0, 0], [0, 2.52, 0], [0, 0, 2.34]], "born_charges_e": [{"site": "Na", "mean": 1.11, "tensor": [[1.1, -0.03, -0.02], [0.01, 1.11, 0.01], [0.02, -0.02, 1.14]]}, {"site": "Li", "mean": 1.09, "tensor": [[1.12, -0.01, 0.03], [0.04, 1.08, 0], [0.04, 0.04, 1.09]]}, {"site": "B1", "mean": 2.38, "tensor": [[2.35, -0.31, -0.25], [0.09, 2.6, 0.28], [0, 0.38, 2.17]]}, {"site": "B2", "mean": 2.03, "tensor": [[2.4, 0.35, 0.41], [0.07, 2.38, 0.8], [0.33, 0.92, 1.31]]}, {"site": "B3", "mean": 2.39, "tensor": [[2.54, 0.09, -0.27], [-0.3, 2.47, 0.22], [-0.31, 0.1, 2.16]]}, {"site": "B4", "mean": 2.09, "tensor": [[2.48, -0.02, -0.57], [-0.23, 2.35, 0.74], [-0.72, 0.64, 1.42]]}, {"site": "O1", "mean": -1.61, "tensor": [[-1.9, 0.23, 0], [0.4, -1.38, 0], [0, 0, -1.54]]}, {"site": "O2", "mean": -1.58, "tensor": [[-1.33, 0.48, 0], [0.3, -1.89, 0], [0, 0, -1.52]]}, {"site": "O3", "mean": -1.55, "tensor": [[-2.05, 0.27, -0.52], [0.09, -1.26, -0.19], [-0.55, -0.1, -1.34]]}, {"site": "O4", "mean": -1.63, "tensor": [[-1.64, 0.57, 0.6], [0.5, -1.89, -0.68], [0.53, -0.72, -1.36]]}, {"site": "O5", "mean": -1.56, "tensor": [[-1.92, -0.37, 0.42], [-0.32, -1.5, 0.42], [0.42, 0.44, -1.27]]}, {"site": "O6", "mean": -1.63, "tensor": [[-1.72, -0.55, -0.58], [-0.55, -1.81, -0.63], [-0.61, -0.66, -1.35]]}, {"site": "O7", "mean": -1.54, "tensor": [[-1.45, 0.01, -0.06], [0.24, -1.97, -0.6], [0.02, -0.6, -1.2]]}, {"site": "O8", "mean": -1.58, "tensor": [[-1.59, 0.12, 0.3], [0.14, -1.92, -0.54], [0.31, -0.53, -1.24]]}]}, "ground_state": {"method": "r²SCAN", "program": "dft", "energy_above_hull_meV_per_atom": 0, "magnetic_order": "none"}, "run_times": {"this_property": ["HSE06 single point (52 atoms, 9 k-points): 22 s on 16 vCPUs (Intel Xeon).", "HSE06 DFPT permittivity and Born charges with their ground state (52 atoms, 9 k-points, further k-points of its own for the field's response): 1.7 min on 32 vCPUs (Intel Xeon).", "Together these used 61 vCPU-minutes."]}}